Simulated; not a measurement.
{"formula": "RhCuGa2", "space_group": "Cmme", "property": "surface energy and work function", "of": {"face": "(0 0 1)", "terminations": ["2 Cu, with Ga at 0.89 Å beneath it as cut", "Ga, with Rh at 0.74 Å beneath it as cut"]}, "method": {"name": "r²SCAN on a slab", "program": "dft", "known_error": "In our r²SCAN tests, work functions were 0.2 eV too low on average and up to 0.7 (37 faces of 16 crystals), and five elements' mean surface energies within 21% of measurement; compounds' are untested."}, "notes": ["The surface stress is rough: in our test on one face of a metal, it went from 0.8 to 1.9 N/m with the mesh and the thickness.", "The cut breaks 28.8 Cu–Ga (2.57 to 2.58 Å), 19.2 Rh–Cu (2.91 Å) and 9.6 Rh–Ga (2.53 Å) bonds per nm², for the two new faces together.", "The slab's two sides differ, so its energy and stress are their means, and any pair of numbers is in the order of the terminations.", "The slab is bare and stoichiometric. A learned potential (PET-OMat) chose its cut and starting positions, from which r²SCAN relaxed it, with its middle held. A reconstruction may have been missed, and no other thickness was tried."], "structure": {"cell": {"a": 5.092, "b": 8.175, "c": 5.157}, "sites": [["Rh", "4g", 0, 0.25, 0.3174], ["Cu", "4a", 0.25, 0, 0], ["Ga", "4b", 0.25, 0, 0.5], ["Ga", "4g", 0, 0.25, 0.8266]], "relaxed_in": "r²SCAN", "starting_structure": "a calculated one, made by putting other elements into a structure from the Materials Project or the Crystallography Open Database and relaxing it with the learned potential PET-OMat", "slab": {"atoms": 24, "thickness_A": 15.5, "surface_cell": {"a": 4.82, "b": 4.82, "gamma": 116.2}}}, "values": {"mean_surface_energy_J_per_m2": 1.6, "work_function_eV": [4.44, 4.95], "mean_tensile_surface_stress_averaged_over_directions_N_per_m": 2.0, "outer_atoms_move_out_from_slab_middle_A": [{"Cu": -0.19}, {"Ga": 0.04}]}, "ground_state": {"method": "r²SCAN", "program": "dft", "energy_above_hull_meV_per_atom": 0, "magnetic_order": "none"}, "notes_on_the_results": {"notes": ["Another cut of this face gives 1.54 J/m².", "Another cut of this face gives 1.71 J/m²."]}, "run_times": {"this_property": ["The learned potential PET-OMat, first guess at the structure, which DFT may not use (8 atoms): 8 s on 4 vCPUs (Intel Xeon).", "The learned potential PET-OMat, screening and relaxations of candidate slabs, 3 runs (at most 112 atoms): from 17 s (1 face) to 2.4 min (13 faces) on 16 vCPUs, summing to 3.2 min.", "r²SCAN relaxation in a fixed cell, 5 runs (cell with vacuum): from 29 s to 72 s (both of those: 24 atoms, 56 k-points, 5 steps) on 16 vCPUs, summing to 4.3 min.", "r²SCAN single point, 9 runs: from 8 s (8 atoms, 1,872 k-points) to 2.9 min (48 atoms, 77 k-points, cell with vacuum) on 16 vCPUs, summing to 6.2 min.", "Together these used 3.7 vCPU-hours.", "These runs were for 5 cuts of its faces together."]}}